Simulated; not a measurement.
{"formula": "Ag2CdSiSeS3", "space_group": "Cm", "property": "piezoelectric response", "method": {"name": "r²SCAN, from the Berry phases and stresses of strained cells, the Born charges and the vibrations at Γ, at 0 K", "program": "dft", "known_error": "In our tests of r²SCAN on three crystals like wurtzite, d₃₃ was 2 to 20% from the measured one, and a soft crystal's coefficients, or those whose electrons' and atoms' parts largely cancel, can be much further off."}, "notes": ["The coefficients are the independent ones of one domain, in Voigt's notation, with x along a and y in the plane of a and b. e is for a held strain, and d for a free crystal.", "The remaining notes are on the crystal's structure and ground state.", "r²SCAN puts Cu's and Ag's filled d levels too high, so such a compound's gap is typically 0.6 to 1.1 eV too narrow, and can close."], "values": {"largest_longitudinal_e_C_per_m2": 0.36, "largest_longitudinal_d_pC_per_N": 9.0, "largest_shear_d_pC_per_N": 17.7, "size_of_hydrostatic_d_pC_per_N": 0.8, "largest_longitudinal_g_mV_m_per_N": 103, "largest_thickness_coupling_k2_percent": 1.7, "largest_shear_thickness_coupling_k2_percent": 5.9, "largest_clamped_film_e31f_C_per_m2": 0.39, "largest_harvesting_figure_GPa": 1.8, "e_C_per_m2": {"e11": 0.01, "e12": 0.08, "e13": 0.05, "e15": 0.31, "e24": -0.3, "e26": 0.0, "e31": 0.25, "e32": -0.27, "e33": -0.01, "e35": 0.02}, "d_pC_per_N": {"d11": -0.2, "d12": 0.9, "d13": -0.1, "d15": 17.7, "d24": -14.3, "d26": -0.2, "d31": 5.0, "d32": -5.7, "d33": 0.2, "d35": 1.2}, "elastic_constants_GPa": {"C11": 92.7, "C12": 39.9, "C13": 52.4, "C22": 83.5, "C23": 49.6, "C33": 75.0, "C44": 21.3, "C55": 17.3, "C66": 10.5, "C15": 0.1, "C25": 1.2, "C35": 1.4, "C46": 0.1}}, "structure": {"cell": {"a": 8.005, "b": 7.876, "c": 7.055, "beta": 124.02}, "sites": [["Ag", "4b", 0, 0.2284, 0], ["Cd", "2a", 0.4811, 0, 0.4862], ["Si", "2a", 0.9773, 0, 0.4823], ["Se", "2a", 0.321, 0, 0.7285], ["S", "2a", 0.8676, 0, 0.6972], ["S", "4b", 0.3756, 0.2827, 0.2621]], "relaxed_in": "r²SCAN", "starting_structure": "a calculated one from the Open Quantum Materials Database"}, "ground_state": {"method": "r²SCAN", "program": "dft", "energy_above_hull_meV_per_atom": 25, "magnetic_order": "none"}, "notes_on_the_results": {"notes": ["The longitudinal e is largest in size along (x, y, z) = (0.81, 0.00, 0.59), at +0.36 C/m². Of that, −0.61 comes from the electrons with the atoms held, and +0.97 from the atoms' shifts, to which the vibration at 128 cm⁻¹ (43% Se and 35% Ag, by kinetic energy) gives +0.49.", "A plate's most nearly longitudinal thickness vibration has a coupling k² of up to 1.7%, with the plate's normal along (x, y, z) = (0.79, 0.00, 0.62). Along it, the static permittivity with the cell held is 9.4, and the stiffness against stretching is 89 GPa. A shear thickness vibration's k² is up to 5.9%, with the normal along a. Its motion is along (x, y, z) = (0.00, 0.00, 1.00), with an e of 0.31 C/m² in size and a stiffness at zero field of 17.3 GPa. The static permittivity along that normal is 9.8.", "In a film that its substrate holds in the plane, the transverse coefficient e₃₁,f, which is the charge on its faces for a stretch in the plane, is up to 0.39 C/m² in size, with the film's normal along (x, y, z) = (−0.84, 0.00, 0.54). With that normal, e₃₁,f is −0.39 C/m² for a stretch along (x, y, z) = (0.54, 0.00, 0.84), against −0.37 for one across that. Of the −0.39, +0.75 comes from the electrons with the atoms held, and −1.14 from the atoms' shifts, to which the vibration at 154 cm⁻¹ (28% Cd, 27% S, 19% Se and 17% Ag, by kinetic energy) gives −0.62. The harvesting figure e₃₁,f²/ε is up to 1.8 GPa, with the normal along (x, y, z) = (−0.84, 0.00, 0.54), where the film's relative permittivity is 9.4.", "In size, the largest longitudinal d is 9.0 pC/N, along (x, y, z) = (0.81, 0.00, 0.59). The largest voltage coefficient g of a plate with electrodes on its faces, which is d over the free crystal's permittivity, both along its normal, is 103 mV m/N, along (x, y, z) = (0.79, 0.00, 0.62). The largest shear coefficient of any cut is 17.7 pC/N in size, with the field along a, and the shear in a plane that contains the field. The hydrostatic coefficient, which is the polarisation that an equal pressure on all sides gives, is 0.8 pC/N in size."]}, "run_times": {"this_property": ["r²SCAN DFPT Γ-point phonons, permittivity and Born charges with their ground state (8 atoms, 128 k-points, further k-points of its own for the field's response): 75 s on 16 vCPUs (AMD EPYC).", "r²SCAN single point with Berry-phase polarisation, 8 runs (8 atoms, 6×6×6 k-mesh): 49 to 79 s each on 4 vCPUs (AMD EPYC), summing to 8.4 min.", "r²SCAN single point with Berry-phase polarisation (8 atoms, 6×6×6 k-mesh): 27 s on 16 vCPUs (AMD EPYC).", "Together these used 61 vCPU-minutes."]}}